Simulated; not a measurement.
{"formula": "Mg2Al17", "space_group": "R-3m", "property": "relaxed structure and formation energy", "method": {"name": "r²SCAN", "program": "dft", "known_error": "On alloys and other crystals with few anions or none in our tests, it missed measured formation enthalpies by 0.05 eV per atom and volumes by 1.5% on average."}, "notes": ["The hull is built from a list of measured and predicted phases of these elements, in the same method. Most of those were relaxed by a learned potential and then loosely by DFT, which in a few left the potential's cell as it was.", "The states at the Fermi level are averaged over about 0.1 eV.", "A label such as Al1 counts that element's sites, in the structure's order.", "The formation energy is relative to hcp Mg and fcc Al.", "Our list of phases has no other structure of this formula, so none was compared."], "structure": {"cell": {"a": 9.187, "c": 13.874}, "sites": [["Mg", "6c", 0, 0, 0.3781], ["Al", "6c", 0, 0, 0.0973], ["Al", "9d", 0.5, 0, 0.5], ["Al", "18f", 0.3107, 0, 0], ["Al", "18h", 0.1662, 0.8338, 0.4898]], "relaxed_in": "r²SCAN", "before_relaxation": {"source": "a calculated one from the Alexandria database", "space_group": "R-3m", "cell": {"a": 9.298, "c": 13.882}, "sites": [["Mg", "6c", 0, 0, 0.3603], ["Al", "6c", 0, 0, 0.0985], ["Al", "9d", 0.5, 0, 0.5], ["Al", "18f", 0.3019, 0, 0], ["Al", "18h", 0.1644, 0.8356, 0.4844]]}}, "values": {"formation_energy_eV_per_atom": 0.1, "energy_above_hull_meV_per_atom": 104, "cohesive_energy_eV_per_atom": 3.29, "band_gap_eV": 0.0, "states_at_fermi_level_per_eV_per_atom": 0.39, "unenhanced_sommerfeld_coefficient_mJ_per_K2_per_mol_of_atoms": 0.92, "density_g_per_cm3": 2.49, "volume_Å3_per_atom": 17.79, "magnetic_order": "none", "dimensions_of_bonding": 3, "is_polar": false, "nearest_neighbours_Å": {"Al–Al": 2.66, "Mg–Al": 3.06}, "neighbours": {"Mg": "12 Al (3 at 3.06, 3 at 3.22 and 6 at 3.23 Å) and 1 Mg at 3.38 Å", "Al1": "13 Al at 2.70 to 3.16 Å", "Al2": "10 Al (4 at 2.66, 4 at 2.72 and 2 at 2.82 Å)", "Al3": "10 Al at 2.72 to 3.16 Å and 2 Mg at 3.23 Å", "Al4": "9 Al at 2.66 to 2.88 Å and 2 Mg at 3.06 and 3.22 Å"}, "lowest_mixture_of_other_formulas": [{"formula": "Al", "share_of_atoms": 0.684}, {"formula": "MgAl2", "space_group": "P6_3/mmc", "share_of_atoms": 0.316, "formation_energy_eV_per_atom": -0.012, "structure_is_from": "the Materials Project"}], "energy_above_that_mixture_meV_per_atom": 104}, "notes_on_the_results": {"notes": ["DFT reaches this structure both by itself and after a learned potential has taken the relaxation's first steps. No distortion of lower symmetry was looked for, except any that an order of spins or orbitals brings, so the crystal may be unstable against one.", "No moments survive from a start with parallel spins."]}, "run_times": {"relaxation_and_ground_state": ["The learned potential PET-MAD, first guess at the structure, which DFT may not use (19 atoms): 20 s on 4 vCPUs (AMD EPYC).", "r²SCAN single point, 3 runs (19 atoms): from 15 s (108 k-points, light settings) to 59 s (32 k-points, spin-polarised) on 4 vCPUs (Intel Xeon), summing to 92 s.", "r²SCAN single point (19 atoms, 108 k-points, spin-polarised, light settings): 10 s on 16 vCPUs (AMD EPYC).", "r²SCAN relaxation, 4 runs (19 atoms): from 11 s (50 k-points, 3 steps) to 60 s (7×7×7 k-mesh, 7 steps) on 16 vCPUs, summing to 2.4 min.", "r²SCAN single point with band energies (19 atoms, 175 k-points, bands at 100 k-points): 12 s on 16 vCPUs (Intel Xeon).", "Together these used 51 vCPU-minutes."]}}